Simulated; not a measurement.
{"formula": "Y2Ir2Zn15", "space_group": "R-3m", "property": "plasma frequency and Fermi velocity", "method": {"name": "r²SCAN", "program": "The DFT code and BoltzTraP2 26.3.1", "known_error": "In our tests on 28 metals, its plasma frequencies missed the measured ones by 13% in the median and were mostly too high, most of all in the magnets Fe and FeSn, at 1.7 and 2.6 times the measured."}, "notes": ["BoltzTraP2 interpolated the bands from 3984 irreducible k-points. The sums over the Fermi surface are at 300 K, without spin–orbit coupling. The plasma frequency is Drude's, unscreened. All electrons are taken to have one mean free path λ, which isn't calculated. Correlations that make electrons heavier are left out."], "structure": {"cell": {"a": 8.879, "c": 12.865}, "sites": [["Y", "6c", 0, 0, 0.3327], ["Ir", "6c", 0, 0, 0.1094], ["Zn", "9d", 0.5, 0, 0.5], ["Zn", "18f", 0.2827, 0, 0], ["Zn", "18h", 0.1656, 0.8344, 0.4836]], "relaxed_in": "r²SCAN", "starting_structure": "a calculated one from the Alexandria database"}, "values": {"plasma_frequency_eV": 3.28, "rms_fermi_velocity_1e5_m_per_s": 4.64, "resistivity_times_mean_free_path_1e-16_ohm_m2": 22.9, "lowest_plasma_frequency_eV": 3.12, "highest_plasma_frequency_eV": 3.57, "resistivity_times_mean_free_path_along_best_axis_1e-16_ohm_m2": 20.3, "resistivity_times_mean_free_path_along_worst_axis_1e-16_ohm_m2": 24.4}, "ground_state": {"method": "r²SCAN", "program": "dft", "energy_above_hull_meV_per_atom": 41, "magnetic_order": "none"}, "notes_on_the_results": {"notes": ["The plasma frequency is 3.12 eV in the ab plane and 3.57 along c, with a root mean square of 3.28. On their own k-mesh, these sums have 0.29 states per eV and atom at the Fermi level.", "The resistivity times λ is 24.4 × 10⁻¹⁶ Ω m² in the ab plane and 20.3 along c, with a harmonic mean of 22.9."]}, "run_times": {"this_property": ["r²SCAN single point with band energies, 13 runs (19 atoms, 175 k-points): from 14 s (bands at 98 k-points) to 3.4 min (bands at 1,572 k-points) on 16 vCPUs (Intel Xeon), summing to 21 min.", "BoltzTraP2, band interpolation and Boltzmann transport, 5 runs (19 atoms): from 4 s (6 bands, 44 irreducible k-points) to 17 s (7 bands, 1,572 irreducible k-points) on 4 vCPUs (AMD EPYC), summing to 38 s.", "BoltzTraP2, band interpolation and Boltzmann transport (19 atoms, 7 bands, 3,984 irreducible k-points): 76 s on 32 vCPUs (AMD EPYC).", "Together these used 6.3 vCPU-hours."]}}